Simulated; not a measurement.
{"formula": "Hf2ZrIr", "space_group": "Cmcm", "property": "optical response and colour of a metal", "method": {"name": "r²SCAN", "program": "dft", "known_error": "In our tests on 21 metals, its reflectance near 633 nm missed the measured one by 4 percentage points in the median, but by 19 to 28 in copper, TiN and AuAl₂, and in an earlier test by 38 in VN."}, "notes": ["The spectrum is that of independent particles, without local fields or spin–orbit coupling. The free electrons' damping isn't calculated, but taken as 0.1 eV. The transitions between bands are smeared by 0.1 eV, and their lifetimes, which would smooth peaks and dips, are left out.", "A reflectance is a flat surface's at normal incidence, and the colour is that of its mirror reflection in daylight. They and ε are means over polarisations. The film is free-standing and has that mean ε, and the sunlight is AM1.5G. The sphere is far smaller than the wavelength, and a value for a range is a mean over photon energy.", "The lowest plasmon is taken as the first energy at which ε₁ rises through zero with an ε₂ under 2, or under 5 if that zero is sharp. The strongest peak of energy loss can lie far higher. Over 8 eV ε₁ often grazes zero, so the plasmon can be many eV wide, and another zero could have counted. Its energy hasn't been tested against measurement."], "values": {"unscreened_plasma_energy_of_free_electrons_eV": 3.55, "least_unscreened_plasma_energy_over_polarisations_eV": 2.41, "polarisation_of_plasmon_and_onset": "along a", "lowest_plasmon_eV": 16.0, "interband_onset_eV": null, "reflectance_percent": {"450 nm": 49, "550 nm": 55, "633 nm": 54, "650 nm": 55}, "permittivity_at_633_nm": {"ε1": -0.59, "ε2": 20}, "interband_ε2": {"0.5 eV": 81, "0.75 eV": 55, "1 eV": 35, "1.25 eV": 25, "1.5 eV": 27, "2 eV": 20, "3 eV": 15, "5 eV": 11}, "plasmonic_quality_−ε1/ε2_at_633_nm": 0.03, "colour_CIELAB": {"L*": 78, "a*": -1, "b*": 5, "C*": 5}, "sunlight_absorbed_by_an_opaque_piece_percent": 41, "daylight_through_a_10_nm_film_percent": 23, "width_of_hyperbolic_range_eV": 0.0, "absorption_of_a_small_sphere_in_water_um2_per_um3": {"400 to 700 nm": 15, "700 to 1350 nm": 5.1}, "mean_interband_ε2_from_800_to_2500_nm": 41}, "structure": {"cell": {"a": 3.445, "b": 11.319, "c": 8.524}, "sites": [["Hf", "8f", 0, 0.1352, 0.0538], ["Zr", "4c", 0, 0.4397, 0.25], ["Ir", "4c", 0, 0.7339, 0.25]], "relaxed_in": "r²SCAN", "starting_structure": "a calculated one from the Alexandria database"}, "ground_state": {"method": "r²SCAN", "program": "dft", "energy_above_hull_meV_per_atom": 80, "magnetic_order": "none"}, "notes_on_the_results": {"notes": ["The free electrons' plasma energy is 3.55 eV (4.8 along a, 2.4 along b and 3.0 along c). The plasmon is given for light polarised along a, where the crystal conducts best. That polarisation's ε₁ first rises through zero at 4.34 eV, but with an ε₂ of 9.0 that is too damped to count as a plasmon. The lowest zero that is sharp, or has little loss, is the plasmon at 16.00 eV.", "For light polarised along a, the ε₂ of the transitions between bands is already over 1 at 0.3 eV, the lowest energy that is looked at, so no onset is given. A clear window, in which it stays under 1 just above the plasmon, is looked for only where the plasmon lies under 5 eV.", "At 633 nm, by axis, ε is −5.0 + 23i along a, 2.1 + 18i along b and 1.1 + 20i along c. Depending on the polarisation, it reflects 60% along a, 50% along b and 53% along c, a contrast of 10 points.", "The absorption of a small sphere of it in water has no strong, clear peak between 0.5 and 5 eV, but rises to 48 μm² per μm³ by 5 eV. The sphere's plasmon needs ε₁ near −3.5 and a small ε₂.", "From 2.46 eV to 4.85 eV, ε₁ is negative for one polarisation and positive for another, and that is the widest of several such stretches. But to count as hyperbolic it has to be larger in size than ε₂ in both, and no such range is 0.05 eV wide. Within that stretch it comes nearest at 3.72 eV, where ε is −2.1 + 9.9i along a, 2.2 + 10i along b and 1.0 + 14i along c."]}, "run_times": {"this_property": ["r²SCAN single point with independent-particle optics (8 atoms, 432 k-points, 216-point k-mesh for the optics, 172 bands, k·p interpolation between the k-points): 3.3 min on 4 vCPUs (Intel Xeon)."]}}